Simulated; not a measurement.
{"formula": "Mg2Al2S5", "space_group": "P-3m1", "property": "point defect", "of": {"defect": "interstitial S"}, "method": {"name": "r²SCAN+rVV10 supercell at one k-point, searched from several starting structures in PBEsol, corrected for its size, and set against HSE06's band edges", "program": "VASP 6.6.1, with our DFT code for the band edges and the permittivity, and pydefect 0.10.1 for the correction"}, "notes": ["Charges from 0 to −2 were calculated, in a supercell of 63 atoms whose images lie 9.7 Å apart. There, at one mean-value k-point, away from Γ, VASP relaxed nine defect structures with PBEsol, and then, with r²SCAN+rVV10, the best at each charge that the defect held. A relaxation stops, often at its first step in the second functional, once it is predicted to gain under 4 meV more in the first or 8 meV in the second, and that gain is counted. One that runs out of steps may have up to 50 meV left. The size correction (after Kumagai and Oba) uses a static permittivity of 6.6 to 9.6 by axis.", "Only its likeliest places were calculated, so a lower one may have been missed. Only the nearest neighbours are listed, so longer bonds may be left out. HSE06 often makes so wide a gap too narrow, by a few tenths of an eV or, in the widest, by over 2 eV, so levels may lie further from one edge or both than is given, and one just inside the true gap may be missed. The edges' error also passes into the formation energies of charged states, and of those with a shallow or localised carrier.", "The remaining notes are on the crystal's structure and ground state.", "The gap in r²SCAN+rVV10 is typically 20 to 30% too narrow, by our tests."], "values": {"host_band_gap_eV": 2.94, "stable_charges": [0, -2], "further_charges_may_be_stable": true, "transition_levels": [{"charges": "0/-2", "above_valence_band_eV": 1.7, "below_conduction_band_eV": 1.24}], "formation_energy_with_fermi_level_at_valence_band_top_eV": {"0": 1.91, "-1": 4.25, "-2": 5.3}, "formation_energy_with_fermi_level_in_mid_gap_eV": 1.91, "growth_for_these_energies": {"favours_the_defect": "most", "chemical_potentials_from_elements_at_0_K_eV": {"S": -0.01}, "in_equilibrium_with": ["the phases into which the crystal would decompose, in its place", "solid MgS from the Materials Project", "solid MgS₂ (structure by analogy)"]}, "opposite_growth": {"chemical_potentials_from_elements_at_0_K_eV": {"S": -2.17}, "in_equilibrium_with": ["the phases into which the crystal would decompose, in its place", "elemental Al", "solid MgS from the Materials Project", "solid MgAl₂S₄ from the Materials Project"], "adds_to_formation_energy_eV": 2.15}}, "structure": {"cell": {"a": 3.683, "c": 15.205}, "sites": [["Mg", "2d", "1/3", "2/3", 0.0992], ["Al", "2d", "1/3", "2/3", 0.6692], ["S", "1a", 0, 0, 0], ["S", "2d", "1/3", "2/3", 0.3934], ["S", "2d", "1/3", "2/3", 0.811]], "relaxed_in": "r²SCAN+rVV10", "starting_structure": "a calculated one, made by putting other elements into a structure from the Materials Project or the Crystallography Open Database and relaxing it with the learned potential PET-OMat"}, "ground_state": {"method": "r²SCAN+rVV10", "program": "our DFT code", "energy_above_hull_meV_per_atom": 29, "magnetic_order": "none"}, "notes_on_the_results": {"notes": ["Aligned by the mean electrostatic potential, HSE06's valence-band top lies 0.41 eV below r²SCAN+rVV10's, and its conduction-band bottom 0.09 eV above r²SCAN+rVV10's, whose gap is 2.44 eV with the supercell's settings. Unless it is said below, a deep level stays put while those edges move, so its depth changes by that edge's shift.", "The level (0/−2) takes more than one electron at once (negative U), and there the charge −1 lies 0.64 eV higher.", "At a charge of −2, it has 3 Al at 2.30 Å and 3 S at 2.76 Å. At a charge of 0, it has 1 S at 2.07 Å and 1 Al at 2.29 Å, and one S atom has moved 0.7 Å away from it.", "These energies put the crystal 29 meV per atom above its competing phases of other formulas, which is within the functional's error, so it is taken as level with them, which narrows the chemical potentials' range or fixes them. From its element at 0 K, whatever else that would form, it costs 0.02 eV less.", "No run was made at a positive charge, since the search stops where PBEsol shows no level of the defect's own for more holes, so such a state isn't ruled out.", "With the Fermi level less than 0.29 eV below the conduction-band bottom its energy is below zero, so it would form until it had pushed the Fermi level back."], "on_the_method": {"known_error": "This sort of defect wasn't checked systematically, but donors' levels deeper than 0.1 eV were 0.4 eV from measured ones on average, and anion vacancies' 0.6 eV; formation energies were 0.5 eV off for Schottky and Frenkel pairs, nearly all in halides, and a like calculation of neutral oxygen vacancies was 0.8 eV off."}}, "run_times": {"this_property": ["Our DFT code, r²SCAN single point, 2 runs (9 atoms): 6 s (300 k-points) and 8 s (72 k-points) on 4 vCPUs (AMD EPYC).", "Our DFT code, r²SCAN single point with band energies, 2 runs (9 atoms, 72 k-points): 7 s (bands at 26 k-points) and 11 s (bands at 74 k-points) on 4 vCPUs (AMD EPYC).", "Our DFT code, HSE06 single point with band energies (9 atoms, 72 k-points, bands at 1 k-point): 22 s on 16 vCPUs (AMD EPYC).", "Our DFT code, r²SCAN single point with band energies (9 atoms, 144 k-points, bands at 4 k-points): 6 s on 4 vCPUs (Intel Xeon 6975P-C).", "Our DFT code, r²SCAN DFPT Γ-point phonons, permittivity and Born charges with their ground state (9 atoms, 144 k-points, further k-points of its own for the field's response): 74 s on 4 vCPUs (Intel Xeon 6975P-C).", "pydefect, finite-size charge corrections, 6 runs: 2 to 3 s each on 4 vCPUs, summing to 14 s.", "Its runs, timed or not, include those on the perfect crystal, and any on an element, but not those behind its hull of competing phases."]}}